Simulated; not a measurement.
{"formula": "Pd2Pt9Sb", "space_group": "P4/mmm", "property": "relaxed structure and formation energy", "method": {"name": "r²SCAN", "program": "dft", "known_error": "On alloys and other crystals with few anions or none in our tests, it missed measured formation enthalpies by 0.05 eV per atom and volumes by 1.5% on average. Its competing phases and elements may have used any of our builds. Put on one zero, their energies agreed within 0.13 meV per atom in nine of ten, but about one magnetic run in fifty ended in another state."}, "notes": ["A learned potential took the relaxation's first steps, and DFT finished it. No distortion of lower symmetry was looked for, except any that an order of spins or orbitals brings, so the crystal may be unstable against one.", "The values with spin–orbit coupling rest on a further run, with no atom moved. All the others leave it out.", "The hull is built from a list of measured and predicted phases of these elements, in the same method. Most of those were relaxed by a learned potential and then loosely by DFT, which in a few left the potential's cell as it was.", "In our tests the cohesive energies of 22 transition metals missed by 0.4 eV per atom on average, and a compound carries its elements' errors in proportion.", "The states at the Fermi level are averaged over about 0.1 eV.", "A label such as Pt1 counts that element's sites, in the structure's order.", "The formation energy is relative to fcc Pd (ferromagnetic in r²SCAN, unlike the real metal; the moments lower that metal by about 10 meV per Pd atom), fcc Pt and rhombohedral Sb.", "Our list of phases has no other structure of this formula, so none was compared."], "caution": "Some of these results are doubtful; see the notes after them.", "values": {"formation_energy_eV_per_atom": -0.073, "energy_above_hull_meV_per_atom": 52, "cohesive_energy_eV_per_atom": 5.23, "band_gap_eV": 0.0, "states_at_fermi_level_per_eV_per_atom": 1.27, "unenhanced_sommerfeld_coefficient_mJ_per_K2_per_mol_of_atoms": 2.99, "density_g_per_cm3": 18.53, "volume_Å3_per_atom": 15.61, "magnetic_order": "none", "formation_energy_with_spin_orbit_eV_per_atom": -0.063, "band_gap_with_spin_orbit_eV": 0.0, "states_at_fermi_level_with_spin_orbit_per_eV_per_atom": 1.08, "dimensions_of_bonding": 3, "is_polar": false, "nearest_neighbours_Å": {"Pd–Pt": 2.76, "Pt–Pt": 2.77, "Pt–Sb": 2.82}, "neighbours": {"Pd": "12 Pt (4 at 2.76, 4 at 2.80 and 4 at 2.82 Å) [cuboctahedron]", "Pt1": "4 Sb at 2.82 Å and 8 Pt at 2.83 Å [cuboctahedron]", "Pt2": "4 Pd at 2.76 Å and 8 Pt (4 at 2.77 and 4 at 2.82 Å) [cuboctahedron]", "Pt3": "8 Pt (4 at 2.77 and 4 at 2.78 Å) and 4 Pd at 2.82 Å [cuboctahedron]", "Pt4": "8 Pt (2 at 2.78, 4 at 2.82 and 2 at 2.83 Å), 2 Pd at 2.80 Å and 2 Sb at 2.83 Å [cuboctahedron]", "Sb": "12 Pt (4 at 2.82 and 8 at 2.83 Å) [cuboctahedron]"}, "shortest_distances_of_other_pairs_Å": {"Pd–Pd": 3.81, "Pd–Sb": 3.97, "Sb–Sb": 3.99}, "lowest_mixture_of_other_formulas": [{"formula": "Pt", "share_of_atoms": 0.698}, {"formula": "Pd8Sb3", "space_group": "R-3c", "share_of_atoms": 0.229, "formation_energy_eV_per_atom": -0.45, "structure_is_from": "the Materials Project"}, {"formula": "Pt5Sb2", "space_group": "Cmcm", "share_of_atoms": 0.073, "formation_energy_eV_per_atom": -0.302, "structure_is_by_analogy": true}], "energy_above_that_mixture_meV_per_atom": 52}, "structure": {"cell": {"a": 3.995, "c": 11.739}, "sites": [["Pd", "2g", 0, 0, 0.3378], ["Pt", "1c", 0.5, 0.5, 0], ["Pt", "2e", 0, 0.5, 0.5], ["Pt", "2h", 0.5, 0.5, 0.3359], ["Pt", "4i", 0, 0.5, 0.1706], ["Sb", "1a", 0, 0, 0]], "relaxed_in": "r²SCAN", "before_relaxation": {"source": "a calculated one from the Alexandria database", "space_group": "P4/mmm", "cell": {"a": 4.013, "c": 11.933}, "sites": [["Pd", "2g", 0, 0, 0.3388], ["Pt", "1c", 0.5, 0.5, 0], ["Pt", "2e", 0, 0.5, 0.5], ["Pt", "2h", 0.5, 0.5, 0.3358], ["Pt", "4i", 0, 0.5, 0.1713], ["Sb", "1a", 0, 0, 0]]}}, "notes_on_the_results": {"notes": ["No lower state came from starting with parallel or opposed spins. The first, coarse run had moments, which died in the relaxation.", "Spin–orbit coupling's change in the states at the Fermi level is so large that it may come from a sharp peak in the density of states, and is then unreliable."]}, "run_times": {"relaxation_and_ground_state": ["The learned potential PET-MAD, first guess at the structure, which DFT may not use (12 atoms): 15 s on 4 vCPUs (AMD EPYC).", "r²SCAN single point, 16 runs (12 atoms): from 17 s (196 k-points, light settings) to 48 s (243 k-points, spin-polarised, light settings) on 4 vCPUs (Intel Xeon), summing to 8.9 min.", "r²SCAN single point, 6 runs (spin-polarised, light settings): from 11 s (12 atoms, 243 k-points) to 63 s (24 atoms, 100 k-points) on 16 vCPUs, summing to 2.2 min.", "r²SCAN relaxation, 2 runs (12 atoms, 196 k-points, spin-polarised, 6 steps): 14 s each on 16 vCPUs (AMD EPYC).", "r²SCAN single point with band energies (12 atoms, 256 k-points, bands at 126 k-points): 20 s on 16 vCPUs (Intel Xeon).", "r²SCAN single point with density of states (12 atoms, 150 k-points, 1,200-point k-mesh for the density of states): 13 s on 16 vCPUs (Intel Xeon).", "r²SCAN+SOC single point with density of states (12 atoms, 150 k-points, 1,200-point k-mesh for the density of states): 58 s on 16 vCPUs (Intel Xeon).", "Together these used 1.7 vCPU-hours."]}}